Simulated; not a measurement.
{"formula": "Zr3Co2Ir", "space_group": "Cmmm", "property": "optical response and colour of a metal", "method": {"name": "r²SCAN", "program": "dft", "known_error": "In our tests on 21 metals, its reflectance near 633 nm missed the measured one by 4 percentage points in the median, but by 19 to 28 in copper, TiN and AuAl₂, and in an earlier test by 38 in VN."}, "notes": ["The spectrum is that of independent particles, without local fields or spin–orbit coupling. The free electrons' damping isn't calculated, but taken as 0.1 eV. The transitions between bands are smeared by 0.1 eV, and their lifetimes, which would smooth peaks and dips, are left out.", "A reflectance is a flat surface's at normal incidence, and the colour is that of its mirror reflection in daylight. They and ε are means over polarisations. The film is free-standing and has that mean ε, and the sunlight is AM1.5G. The sphere is far smaller than the wavelength, and a value for a range is a mean over photon energy. The dip is the lowest clear local minimum from 390 to 750 nm, and its place is only rough.", "These are the figures of the magnetic order that is given, and can change much with that order. The plasma energy and colour can be far off if the moments are false.", "The lowest plasmon is taken as the first energy at which ε₁ rises through zero with an ε₂ under 2, or under 5 if that zero is sharp. The strongest peak of energy loss can lie far higher. Over 8 eV ε₁ often grazes zero, so the plasmon can be many eV wide, and another zero could have counted. Its energy hasn't been tested against measurement.", "The remaining notes are on the crystal's structure and ground state.", "r²SCAN can give a metal moments that are too large, or that the real one lacks, and can choose the wrong order."], "values": {"unscreened_plasma_energy_of_free_electrons_eV": 4.36, "least_unscreened_plasma_energy_over_polarisations_eV": 3.69, "polarisation_of_plasmon_and_onset": "along c", "lowest_plasmon_eV": 14.91, "interband_onset_eV": null, "reflectance_percent": {"450 nm": 48, "550 nm": 47, "633 nm": 47, "650 nm": 47}, "permittivity_at_633_nm": {"ε1": 6.8, "ε2": 18}, "dip_in_reflectance": {"wavelength_nm": 580, "reflectance_percent": 46}, "interband_ε2": {"0.5 eV": 43, "0.75 eV": 33, "1 eV": 24, "1.25 eV": 20, "1.5 eV": 18, "2 eV": 17, "3 eV": 18, "5 eV": 13}, "colour_CIELAB": {"L*": 74, "a*": 0, "b*": -1, "C*": 1}, "sunlight_absorbed_by_an_opaque_piece_percent": 47, "daylight_through_a_10_nm_film_percent": 25, "width_of_hyperbolic_range_eV": 0.0, "absorption_of_a_small_sphere_in_water_um2_per_um3": {"400 to 700 nm": 12, "700 to 1350 nm": 6.5}, "mean_interband_ε2_from_800_to_2500_nm": 26}, "structure": {"cell": {"a": 4.566, "b": 13.727, "c": 3.265}, "sites": [["Zr", "2a", 0, 0, 0], ["Zr", "4i", 0, 0.3302, 0], ["Co", "4j", 0, 0.1661, 0.5], ["Ir", "2c", 0.5, 0, 0.5]], "relaxed_in": "r²SCAN", "starting_structure": "a calculated one from the Alexandria database"}, "ground_state": {"method": "r²SCAN", "program": "dft", "energy_above_hull_meV_per_atom": 0, "magnetic_order": "ferromagnetic"}, "notes_on_the_results": {"notes": ["The free electrons' plasma energy is 4.36 eV (4.3 along a, 3.7 along b and 5.0 along c). The plasmon is given for light polarised along c, where the crystal conducts best. That polarisation's ε₁ first rises through zero at 1.58 eV, but with an ε₂ of 15 that is too damped to count as a plasmon. The lowest zero that is sharp, or has little loss, is the plasmon at 14.91 eV.", "For light polarised along c, the ε₂ of the transitions between bands is already over 1 at 0.3 eV, the lowest energy that is looked at, so no onset is given. A clear window, in which it stays under 1 just above the plasmon, is looked for only where the plasmon lies under 5 eV.", "At 633 nm, depending on the polarisation, it reflects 49% along a, 49% along b and 42% along c, a contrast of 6 points by the unrounded values.", "The absorption of a small sphere of it in water has no strong, clear peak between 0.5 and 5 eV, but rises to 41 μm² per μm³ by 5 eV. The sphere's plasmon needs ε₁ near −3.5 and a small ε₂.", "From 1.04 eV to 1.58 eV, ε₁ is negative for one polarisation and positive for another, and that is the widest of several such stretches. But to count as hyperbolic it has to be larger in size than ε₂ in both, and no such range is 0.05 eV wide. Within that stretch it comes nearest at 1.36 eV, where ε is 3.5 + 20i along a, 4.9 + 21i along b and −4.0 + 17i along c."]}, "run_times": {"this_property": ["r²SCAN single point with independent-particle optics (6 atoms, 864 k-points, 432-point k-mesh for the optics, 109 bands, k·p interpolation between the k-points, spin-polarised): 2.6 min on 4 vCPUs (AMD EPYC)."]}}